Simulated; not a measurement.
{"formula": "AuTa2F12", "space_group": "P-1", "property": "band gap and magnetic moments under pressure", "method": {"name": "r²SCAN+rVV10, from cells of slightly less and more volume with the shape and atoms relaxed, at 0 K", "program": "dft", "known_error": "In our tests of r²SCAN on nine mostly stiff crystals without moments, the gap's dE/d ln V was on average 1.0 eV from the measured one and its dE/dP 7 meV per GPa, though a soft crystal's error per GPa can be many times that, and those tests say nothing of a magnet's slopes."}, "notes": ["Its molecules, chains or layers are only weakly bound to one another, so the modulus, and any slope per GPa, is rough.", "The slopes leave out spin–orbit coupling, which can change them.", "The remaining notes are on the crystal's structure and ground state.", "Without a U, the gap in r²SCAN+rVV10 of a compound with moments on an open d shell can be several times too narrow.", "With spin–orbit coupling a gap in r²SCAN+rVV10 is usually too narrow, so it needn't be nearer the real one than the gap without.", "r²SCAN+rVV10 can choose the wrong magnetic order, or give one to a crystal that really has none."], "caution": "Some of these results are doubtful; see the notes after them.", "values": {"gap_slope_with_pressure_meV_per_GPa": -37.4, "gap_slope_with_log_volume_eV": 0.64, "least_direct_gap_slope_with_log_volume_eV": 1.06, "log_moment_slope_with_log_volume": 0.03, "hydrostatic_bulk_modulus_GPa": 17.0}, "structure": {"cell": {"a": 4.973, "b": 5.268, "c": 8.708, "alpha": 78.97, "beta": 89.99, "gamma": 72.15}, "sites": [["Au", "1a", 0, 0, 0], ["Ta", "2i", 0.2435, 0.5437, 0.7199], ["F", "2i", 0.1289, 0.2311, 0.2755], ["F", "2i", 0.1563, 0.2929, 0.6229], ["F", "2i", 0.179, 0.3136, 0.9226], ["F", "2i", 0.3284, 0.754, 0.5438], ["F", "2i", 0.3141, 0.7672, 0.8703], ["F", "2i", 0.372, 0.6558, 0.2253]], "relaxed_in": "r²SCAN+rVV10", "starting_structure": "a guess, made by putting other elements into another crystal's structure, and relaxing or resizing it with learned potentials"}, "ground_state": {"method": "r²SCAN+rVV10", "program": "dft", "energy_above_hull_meV_per_atom": 19, "band_gap_eV": 1.59, "band_gap_with_spin_orbit_eV": 1.44, "magnetic_order": "ferromagnetic", "kind_of_order_is_decided_in_this_method": false}, "notes_on_the_results": {"notes": ["With 2% less and more volume (steps of 0.02 in ln V), and the shape and atoms relaxed, in the same magnetic order, the pressure changes by +0.36 and −0.32 GPa, which is a bulk modulus of 17.0 GPa. Each 1% of volume changes a by 0.41%, b by 0.59% and c by 0.32%, and the angles too.", "The r²SCAN+rVV10 gap changes by −13 meV when squeezed and by +13 meV when stretched, so dE/d ln V is 0.64 eV and dE/dP is −37.4 meV per GPa.", "The least direct gap changes by −23 meV when squeezed and by +19 meV when stretched, so its dE/d ln V is 1.06 eV and its dE/dP is −62.3 meV per GPa.", "The integral of the spin density's size, which is 0.08 μB per atom, changes by −0.07% when squeezed and by +0.04% when stretched, so d ln m/d ln V is 0.03. The net moment doesn't change.", "A slope of under 1 eV in the volume is within the method's error, so even its sign is unsure.", "The remaining notes are on the crystal's structure and ground state.", "The magnetic order is undecided, since the lowest states are too close to rank with confidence."]}, "run_times": {"this_property": ["r²SCAN+rVV10 relaxation in a fixed cell, 11 runs (15 atoms, 196 k-points, spin-polarised): from 11 s (1 step) to 71 s (6 steps) on 16 vCPUs (AMD EPYC), summing to 7.9 min.", "r²SCAN+rVV10 single point with band energies, 3 runs (15 atoms, 196 k-points, spin-polarised): from 23 s (bands at 90 k-points) to 29 s (bands at 97 k-points) on 16 vCPUs (AMD EPYC), summing to 81 s.", "Together these used 2.5 vCPU-hours."]}}